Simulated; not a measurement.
{"material": "amorphous SiO₂/largely crystalline HfO₂ with an oxide layer of 50% La and 50% Ra", "family": "dipole layers between amorphous silica and largely crystalline hafnia", "design": {"dopant": "La", "codopant": "Ra", "share": 50}, "added_cations_1e14_per_cm2": {"La": 3.63, "Ra": 3.63}, "method": "Learned potentials made this structure. NEP89 quenched the two films, and PET-MAD relaxed them, and then, with every mass set to 25 u, melted the middle of the stack at 5000 K, held it at 3200 K for 4.5 ps, cooled it to 1400 K in 9 ps and then to 100 K, and relaxed it. r²SCAN at 500 eV (PAW, Γ point, dipole correction) then relaxed it for up to 12 steps, towards 0.12 eV/Å. Atoms tagged 0 stayed where the potentials put them, and those tagged 2 moved as one body. The undoped stacks' and crystalline oxides' values were calculated beforehand in the DFT code, with the same PAW files. A threshold shift is the vacuum step of a blank, which is the same stack with a layer of HfO₂, less this stack's.", "check_against_measurements": "This method missed its check: for six elements, differences between mean shifts were 0.32 V off, where 0.25 was allowed and predicting no change gives 0.44. That supports a large change's direction, and not its size. The other quantities are unchecked. No measured shift was compared for Ra.", "limits": "There is no silicon channel, gate metal or fixed charge, and the layer was put at the interface by hand. The potentials have no explicit long-range electrostatics. PET-MAD's energies favour large dipoles more than r²SCAN's do, so it probably exaggerates differences between layers. The slab's free faces can set its gap. The melt's height is fixed by an assumed volume for each oxide, which the added thickness mostly repeats.", "note": "This is one small glass. Its step scatters from glass to glass by 0.6 to 1.2 V, depending on the layer, so only the mean of many is a prediction. A state's shares are as the DFT code divides it among the atoms, and another division would give other shares.", "zero_of_the_shifts": "The blank only adds HfO₂ to HfO₂, which should shift nothing, yet its vacuum step lies 0.26 ± 0.05 V from that of the stack with no layer, for an unknown cause. So the zero of these shifts is unsure by about that much, and those from the blank were mostly more negative than the measured ones.", "threshold_shift_of_all_cells_V": {"mean": -1.103, "standard_error": 0.084, "cells": 127, "mean_from_the_stack_with_no_layer": -0.842}, "r2SCAN": {"vacuum_step_hafnia_less_silica_eV": -0.303, "slab_gap_eV": 4.099, "highest_filled_state_shares": {"O": 0.94, "Si": 0.02, "Hf": 0.02, "Ra": 0.01, "La": 0.01}, "lowest_empty_state_shares": {"O": 0.61, "Si": 0.26, "Hf": 0.01, "Ra": 0.01, "La": 0.11}, "threshold_shift_V": -0.663, "largest_force_left_eV_per_angstrom": 0.074, "dopants": {"La": {"effective_coordination_number": 4.71, "oxygen_bond_angstrom": 2.376, "share_of_its_oxygens_on_Si": 0.5, "share_of_its_oxygens_on_Hf": 0.6}, "Ra": {"effective_coordination_number": 6.93, "oxygen_bond_angstrom": 2.854, "share_of_its_oxygens_on_Si": 0.38, "share_of_its_oxygens_on_Hf": 0.81}}, "Si_O_Si_bridges": 40, "oxygens_on_one_Si": 16, "O_O_bonds": 0}, "HSE06_on_that_structure": {"vacuum_step_hafnia_less_silica_eV": -0.394, "slab_gap_eV": 5.049}, "structure_from_the_learned_potentials": {"cell_angstrom": [10.5, 10.5, 30.0], "elements": "O Si Si Si O O O Si O O O O O O O Si O O Si Si O O Si O O Si O O Si O Si O Si O Si O O O Si O O O O O Si Si O O O Si O O O O Si O O Si O O O O O Si O Si O Si Si Si O O O O Hf O O O Hf Hf O Hf O Hf Hf O O Hf O O O O Hf O O O O Hf Hf O O O Hf O O Hf O O O O Hf O Hf Hf O O Hf Hf Hf O O O O O O O O O Hf O O Hf Hf Hf Hf O O O O Hf O O O O Ra La La O O O O O O O La Ra Ra O O La O Ra", "tags": "000101011001010100111011011100010111100000010000100101010111101011000101121212111112222212121112122222221121222112121211212212111121221211222111111111111111111111", "positions_angstrom": [[7.743, 0.365, 5.709], [9.655, 6.299, 8.328], [7.18, 1.645, 6.584], [8.344, 6.339, 11.065], [1.966, 5.513, 5.911], [2.446, 3.459, 9.794], [10.245, 7.582, 7.543], [2.112, 8.914, 10.404], [5.567, 2.492, 13.476], [6.762, 8.245, 5.514], [7.498, 1.3, 8.162], [6.397, 5.654, 18.68], [8.402, 5.485, 7.677], [2.971, 9.86, 11.417], [0.429, 5.288, 8.249], [9.898, 3.742, 11.776], [3.124, 0.401, 6.935], [3.268, 7.054, 7.673], [10.468, 9.212, 12.455], [8.198, 3.846, 15.433], [2.64, 7.398, 10.637], [9.973, 4.476, 5.958], [3.955, 6.679, 11.216], [1.008, 10.231, 13.201], [5.882, 6.712, 7.502], [2.918, 6.597, 18.837], [7.849, 7.84, 11.643], [7.256, 10.103, 10.248], [1.796, 0.036, 7.805], [5.55, 1.588, 6.385], [4.544, 6.226, 8.26], [9.12, 10.065, 12.143], [3.195, 3.532, 8.352], [9.058, 6.815, 9.703], [3.989, 6.647, 13.612], [3.111, 1.124, 13.507], [10.408, 3.172, 10.302], [1.057, 1.199, 8.7], [6.973, 10.341, 8.711], [4.412, 6.795, 5.375], [4.245, 4.676, 7.878], [9.366, 8.758, 5.523], [4.045, 2.17, 8.46], [6.924, 4.439, 16.311], [7.913, 9.271, 6.104], [8.308, 4.665, 6.28], [7.144, 5.593, 5.476], [2.264, 9.379, 8.851], [4.724, 7.549, 12.393], [2.872, 6.86, 6.096], [5.365, 10.351, 8.353], [4.752, 6.25, 9.879], [7.734, 9.245, 7.752], [3.584, 5.494, 12.368], [6.051, 6.814, 5.89], [8.481, 2.987, 11.989], [7.751, 3.126, 6.254], [7.684, 9.49, 11.679], [10.171, 7.97, 13.405], [0.589, 8.885, 10.968], [3.687, 6.818, 17.425], [1.903, 3.441, 7.34], [5.039, 6.066, 14.692], [0.908, 4.65, 6.817], [7.91, 2.329, 14.901], [2.231, 0.473, 12.37], [0.64, 10.018, 6.834], [0.274, 8.526, 6.343], [4.538, 0.976, 7.503], [1.238, 2.312, 9.958], [1.712, 7.989, 5.705], [0.558, 3.694, 12.887], [5.454, 0.107, 15.691], [2.091, 5.81, 22.804], [10.337, 6.079, 20.413], [10.064, 2.314, 22.597], [6.63, 10.055, 12.754], [2.092, 9.31, 22.806], [3.205, 2.887, 17.905], [5.392, 5.67, 20.438], [4.09, 4.152, 16.67], [0.676, 2.493, 20.129], [7.969, 10.063, 15.267], [3.557, 9.309, 24.204], [6.222, 0.566, 23.102], [7.337, 2.317, 22.805], [4.809, 5.815, 22.62], [6.222, 7.564, 23.102], [9.324, 5.056, 18.906], [4.852, 0.563, 24.577], [3.326, 7.943, 19.743], [7.668, 4.066, 24.621], [6.917, 9.832, 17.067], [8.788, 7.258, 20.016], [5.973, 3.848, 20.919], [7.334, 9.315, 22.807], [2.673, 7.251, 14.25], [3.557, 2.308, 24.204], [8.814, 2.314, 24.185], [10.106, 7.564, 24.552], [7.666, 0.567, 24.62], [10.063, 5.813, 22.597], [3.556, 5.809, 24.202], [4.809, 9.314, 22.621], [1.327, 6.218, 18.707], [1.801, 9.451, 20.106], [2.409, 7.558, 24.62], [0.847, 0.552, 20.92], [2.409, 4.059, 24.62], [4.853, 7.56, 24.577], [0.977, 0.559, 23.085], [9.29, 3.507, 16.653], [0.23, 4.876, 17.262], [0.977, 4.059, 23.082], [7.637, 0.993, 17.75], [2.409, 0.559, 24.625], [8.206, 6.872, 18.096], [8.814, 5.813, 24.184], [4.58, 1.937, 20.551], [8.485, 8.847, 17.895], [10.108, 4.061, 24.553], [0.896, 7.74, 20.93], [10.105, 0.564, 24.552], [4.853, 4.063, 24.578], [5.999, 7.541, 20.945], [4.81, 2.316, 22.621], [6.067, 0.471, 20.923], [5.529, 9.434, 18.497], [5.026, 9.238, 20.342], [3.658, 5.339, 19.577], [2.092, 2.308, 22.806], [5.356, 5.748, 16.733], [0.977, 7.56, 23.082], [8.813, 9.313, 24.185], [6.618, 0.862, 14.31], [7.336, 5.814, 22.805], [9.373, 2.098, 19.522], [1.152, 3.248, 18.233], [7.667, 7.564, 24.619], [6.222, 4.065, 23.103], [10.062, 9.314, 22.597], [3.524, 0.068, 20.387], [0.707, 4.258, 20.982], [1.388, 4.596, 15.674], [8.717, 10.059, 20.276], [0.576, 5.812, 13.87], [7.549, 3.143, 18.603], [6.592, 7.425, 16.748], [7.057, 5.407, 11.19], [1.6, 1.492, 11.293], [2.818, 1.714, 16.411], [2.799, 2.52, 19.96], [8.753, 4.931, 14.405], [9.58, 5.442, 11.743], [6.415, 3.3, 11.573], [7.672, 7.422, 14.37], [10.064, 0.9, 16.214], [5.076, 2.391, 18.702], [9.564, 6.446, 16.674], [3.333, 3.083, 14.557], [1.328, 9.771, 18.308], [3.193, 9.367, 16.243]]}, "structure_after_r2SCAN": {"cell_angstrom": [10.5, 10.5, 30.0], "elements": "O Si Si Si O O O Si O O O O O O O Si O O Si Si O O Si O O Si O O Si O Si O Si O Si O O O Si O O O O O Si Si O O O Si O O O O Si O O Si O O O O O Si O Si O Si Si Si O O O O Hf O O O Hf Hf O Hf O Hf Hf O O Hf O O O O Hf O O O O Hf Hf O O O Hf O O Hf O O O O Hf O Hf Hf O O Hf Hf Hf O O O O O O O O O Hf O O Hf Hf Hf Hf O O O O Hf O O O O Ra La La O O O O O O O La Ra Ra O O La O Ra", "tags": "000101011001010100111011011100010111100000010000100101010111101011000101121212111112222212121112122222221121222112121211212212111121221211222111111111111111111111", "positions_angstrom": [[7.743, 0.365, 5.709], [9.655, 6.299, 8.328], [7.18, 1.645, 6.584], [8.314, 6.335, 11.022], [1.966, 5.513, 5.911], [2.436, 3.466, 9.783], [10.245, 7.582, 7.543], [2.132, 8.9, 10.399], [5.568, 2.472, 13.517], [6.762, 8.245, 5.514], [7.498, 1.3, 8.162], [6.434, 5.702, 18.678], [8.402, 5.485, 7.677], [2.985, 9.851, 11.406], [0.429, 5.288, 8.249], [9.872, 3.735, 11.72], [3.124, 0.401, 6.935], [3.268, 7.054, 7.673], [10.474, 9.18, 12.376], [8.265, 3.869, 15.432], [2.664, 7.382, 10.624], [9.973, 4.476, 5.958], [3.99, 6.685, 11.21], [0.992, 10.199, 13.14], [5.882, 6.712, 7.502], [2.97, 6.66, 18.794], [7.809, 7.807, 11.635], [7.208, 10.07, 10.243], [1.796, 0.036, 7.805], [5.55, 1.588, 6.385], [4.544, 6.226, 8.26], [9.127, 10.025, 12.049], [3.195, 3.532, 8.352], [9.047, 6.85, 9.678], [4.061, 6.663, 13.591], [3.102, 1.061, 13.541], [10.382, 3.135, 10.249], [1.057, 1.199, 8.7], [6.973, 10.341, 8.711], [4.412, 6.795, 5.375], [4.245, 4.676, 7.878], [9.366, 8.758, 5.523], [4.045, 2.17, 8.46], [7.007, 4.53, 16.293], [7.913, 9.271, 6.104], [8.308, 4.665, 6.28], [7.144, 5.593, 5.476], [2.264, 9.379, 8.851], [4.76, 7.574, 12.36], [2.872, 6.86, 6.096], [5.365, 10.351, 8.353], [4.768, 6.273, 9.857], [7.734, 9.245, 7.752], [3.672, 5.485, 12.355], [6.051, 6.814, 5.89], [8.476, 2.958, 11.963], [7.751, 3.126, 6.254], [7.668, 9.455, 11.673], [10.208, 7.896, 13.269], [0.596, 8.879, 10.888], [3.734, 6.907, 17.387], [1.903, 3.441, 7.34], [5.133, 6.138, 14.67], [0.908, 4.65, 6.817], [7.929, 2.364, 14.93], [2.234, 0.451, 12.373], [0.64, 10.018, 6.834], [0.274, 8.526, 6.343], [4.538, 0.976, 7.503], [1.237, 2.303, 9.964], [1.712, 7.989, 5.705], [0.587, 3.715, 12.766], [5.498, 0.129, 15.688], [2.109, 5.844, 22.812], [10.386, 6.119, 20.406], [10.082, 2.349, 22.606], [6.665, 10.024, 12.784], [2.11, 9.345, 22.815], [3.275, 3.0, 17.942], [5.417, 5.704, 20.416], [4.174, 4.209, 16.656], [0.741, 2.524, 20.129], [8.022, 10.076, 15.31], [3.576, 9.343, 24.212], [6.24, 0.6, 23.11], [7.355, 2.352, 22.813], [4.828, 5.85, 22.628], [6.24, 7.598, 23.111], [9.379, 5.105, 18.894], [4.871, 0.597, 24.585], [3.357, 7.965, 19.759], [7.686, 4.1, 24.629], [6.923, 9.834, 17.078], [8.831, 7.281, 20.034], [5.995, 3.896, 20.938], [7.353, 9.35, 22.816], [2.722, 7.235, 14.198], [3.576, 2.343, 24.212], [8.832, 2.349, 24.193], [10.125, 7.599, 24.56], [7.684, 0.601, 24.628], [10.081, 5.848, 22.605], [3.574, 5.844, 24.21], [4.827, 9.349, 22.629], [1.378, 6.278, 18.697], [1.85, 9.486, 20.131], [2.428, 7.593, 24.629], [0.887, 0.59, 20.942], [2.428, 4.094, 24.628], [4.871, 7.595, 24.586], [0.996, 0.594, 23.093], [9.354, 3.551, 16.654], [0.279, 4.927, 17.243], [0.996, 4.093, 23.091], [7.593, 1.02, 17.784], [2.427, 0.593, 24.633], [8.272, 6.93, 18.094], [8.832, 5.848, 24.193], [4.636, 1.964, 20.559], [8.532, 8.904, 17.928], [10.126, 4.095, 24.561], [0.932, 7.775, 20.948], [10.123, 0.598, 24.561], [4.871, 4.097, 24.587], [6.015, 7.568, 20.958], [4.828, 2.35, 22.63], [6.099, 0.502, 20.935], [5.524, 9.452, 18.497], [5.054, 9.267, 20.334], [3.707, 5.366, 19.502], [2.11, 2.342, 22.815], [5.416, 5.83, 16.724], [0.995, 7.595, 23.091], [8.831, 9.348, 24.193], [6.722, 0.841, 14.351], [7.354, 5.849, 22.814], [9.5, 2.08, 19.388], [1.229, 3.341, 18.252], [7.686, 7.598, 24.627], [6.24, 4.099, 23.111], [10.081, 9.348, 22.606], [3.561, 0.098, 20.413], [0.72, 4.282, 20.995], [1.444, 4.663, 15.66], [8.758, 10.053, 20.314], [0.643, 5.782, 13.8], [7.608, 3.17, 18.569], [6.655, 7.492, 16.762], [7.028, 5.4, 11.054], [1.653, 1.498, 11.286], [2.886, 1.776, 16.492], [2.844, 2.527, 19.978], [8.852, 4.916, 14.378], [9.539, 5.414, 11.662], [6.385, 3.32, 11.626], [7.781, 7.42, 14.398], [10.09, 0.893, 16.622], [5.131, 2.472, 18.73], [9.623, 6.513, 16.669], [3.423, 3.038, 14.604], [1.348, 9.814, 18.351], [3.145, 9.484, 16.114]]}, "run_times": ["melt and quench of 2 cells with the learned potential PET-MAD, 64 runs (162 atoms): 2,928 to 5,736 s each on 4 vCPUs (AMD EPYC, Intel Xeon).", "r²SCAN relaxation, 128 runs (162 atoms): 255 to 2,929 s each on 16 vCPUs (AMD EPYC, Intel Xeon).", "HSE06 single point, 4 runs (162 atoms): 498 to 577 s each on 16 vCPUs (AMD EPYC)."]}